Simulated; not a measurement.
{"series": "added I (1/4 for each (1×1) cell), on bare (100) faces of the class: group IV", "what_changes": "the material, and with it the slab's cell and thickness", "about": "These values are gathered from the members' own records, and the series may have further members that aren't given here. A pair of members is compared in the methods that have both. The methods disagree on it if two put it in opposite orders, each by more than any stated margin, and it's otherwise too close to tell if one is within that margin. Signs are counted likewise. A percentage is null where the mean size is within the margin. Agreement between methods doesn't show that they're right.", "quantities": [{"quantity": "the mean energy of 1/2 I₂(g) → I(surface), in eV", "methods_and_checks": ["r²SCAN+rVV10, on the lowest structures that a search on learned potentials and DFT's relaxations found. A mean or a change counts from the starting surface. RPBE, rev-vdW-DF2 and HSE06 are single points on the r²SCAN+rVV10 structures and lattice, and of those only rev-vdW-DF2 has dispersion. The cell keeps the untreated lattice, so a modified layer can be strained. Energies have no zero-point, thermal or spin–orbit terms, and none is a barrier. Against measurements, r²SCAN+rVV10 overbound atoms on metals by a mean 12% of their bonds (28% for halogens), where RPBE erred by 5%, and its shifts of levels were off by 38%. Both missed our marks. No binding energy was checked on a semiconductor."], "members": [{"member": "bare Ge(100), with buckled dimers (p(2×2)), at 1.6 per nm²", "note": "The added atoms lie on the surface, and break none of its back bonds.", "r²SCAN+rVV10": -1.69, "RPBE": -1.19, "rev-vdW-DF2": -1.48, "HSE06": -1.48}, {"member": "bare Si(100), with buckled dimers (p(2×2)), at 1.7 per nm²", "note": "The added atoms lie on the surface, and break none of its back bonds.", "r²SCAN+rVV10": -2.03, "RPBE": -1.55, "rev-vdW-DF2": -1.86, "HSE06": -1.84}], "agreement": {"margin": 0.03, "all methods": {"on_each_member's_sign": {"agree": 2, "disagree": 0}, "on_each_pair's_order": {"agree": 1, "disagree": 0}}, "RPBE against r²SCAN+rVV10": {"on_each_member's_sign": {"agree": 2, "disagree": 0}, "on_each_pair's_order": {"agree": 1, "disagree": 0}, "mean_difference": 0.49, "mean_absolute_difference_as_percent_of_the_mean_size": 26.3, "mean_absolute_difference_in_changes_between_members_as_percent_of_their_mean_size": 5.9}, "rev-vdW-DF2 against r²SCAN+rVV10": {"on_each_member's_sign": {"agree": 2, "disagree": 0}, "on_each_pair's_order": {"agree": 1, "disagree": 0}, "mean_difference": 0.19, "mean_absolute_difference_as_percent_of_the_mean_size": 10.2, "mean_absolute_difference_in_changes_between_members_as_percent_of_their_mean_size": 11.8}, "HSE06 against r²SCAN+rVV10": {"on_each_member's_sign": {"agree": 2, "disagree": 0}, "on_each_pair's_order": {"agree": 1, "disagree": 0}, "mean_difference": 0.2, "mean_absolute_difference_as_percent_of_the_mean_size": 10.8, "mean_absolute_difference_in_changes_between_members_as_percent_of_their_mean_size": 5.9}}}, {"quantity": "the rise of the vacuum level over the slab's inside, in eV", "methods_and_checks": ["r²SCAN+rVV10, on the lowest structures that a search on learned potentials and DFT's relaxations found. A mean or a change counts from the starting surface. RPBE, rev-vdW-DF2 and HSE06 are single points on the r²SCAN+rVV10 structures and lattice, and of those only rev-vdW-DF2 has dispersion. The cell keeps the untreated lattice, so a modified layer can be strained. Energies have no zero-point, thermal or spin–orbit terms, and none is a barrier. Against measurements, r²SCAN+rVV10 overbound atoms on metals by a mean 12% of their bonds (28% for halogens), where RPBE erred by 5%, and its shifts of levels were off by 38%. Both missed our marks. No binding energy was checked on a semiconductor."], "members": [{"member": "bare Ge(100), with buckled dimers (p(2×2)), at 1.6 per nm²", "r²SCAN+rVV10": 0.37, "RPBE": 0.39, "rev-vdW-DF2": 0.39, "HSE06": 0.42}, {"member": "bare Si(100), with buckled dimers (p(2×2)), at 1.7 per nm²", "r²SCAN+rVV10": 0.11, "RPBE": 0.12, "rev-vdW-DF2": 0.12, "HSE06": 0.15}], "agreement": {"margin": 0.03, "all methods": {"on_each_member's_sign": {"agree": 2, "disagree": 0}, "on_each_pair's_order": {"agree": 1, "disagree": 0}}, "RPBE against r²SCAN+rVV10": {"on_each_member's_sign": {"agree": 2, "disagree": 0}, "on_each_pair's_order": {"agree": 1, "disagree": 0}, "mean_difference": 0.015, "mean_absolute_difference_as_percent_of_the_mean_size": 6.3, "mean_absolute_difference_in_changes_between_members_as_percent_of_their_mean_size": 3.8}, "rev-vdW-DF2 against r²SCAN+rVV10": {"on_each_member's_sign": {"agree": 2, "disagree": 0}, "on_each_pair's_order": {"agree": 1, "disagree": 0}, "mean_difference": 0.015, "mean_absolute_difference_as_percent_of_the_mean_size": 6.3, "mean_absolute_difference_in_changes_between_members_as_percent_of_their_mean_size": 3.8}, "HSE06 against r²SCAN+rVV10": {"on_each_member's_sign": {"agree": 2, "disagree": 0}, "on_each_pair's_order": {"agree": 1, "disagree": 0}, "mean_difference": 0.045, "mean_absolute_difference_as_percent_of_the_mean_size": 18.7, "mean_absolute_difference_in_changes_between_members_as_percent_of_their_mean_size": 3.8}}}]}